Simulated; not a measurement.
{"formula": "CaPu2Se4", "space_group": "I-42d", "property": "Bader charges", "method": {"name": "r²SCAN, with Bader's analysis of the density", "program": "our DFT code", "known_error": "In our tests on over 100 crystals, our DFT code's and VASP's mean charges of an element differed by 0.01 e in the median, and by about 0.3 e at most, in perchlorates, where our DFT code's match a calculation with all the electrons."}, "notes": ["A Bader charge is not an oxidation state: in a salt it's usually smaller, and in an alloy it also counts how the atoms share the space.", "Our own script averages the atoms' charges, and gives any maximum of the density on a bond between two like atoms of a non-metal or metalloid to those atoms.", "The values leave out spin–orbit coupling.", "The remaining notes are on the crystal's structure and ground state.", "A partly filled 5f shell has several states in r²SCAN, and a calculation can end in one that is up to 0.1 eV per atom above the lowest, with another gap and another ranking of the magnetic orders.", "r²SCAN puts the filled 5f levels of plutonium too high and the empty ones too low, so the real gap may be much wider than r²SCAN's.", "The ground state's two gaps alone don't show whether spin–orbit coupling has inverted the bands.", "With spin–orbit coupling a gap in r²SCAN is usually too narrow, unless the bands are inverted, so it needn't be nearer the real one than the gap without.", "r²SCAN can choose the wrong magnetic order, or give one to a crystal that really has none."], "caution": "The crystal's structure or ground state is in some doubt; see the notes after the results.", "values": {"mean_charges_e": {"Ca": 1.5, "Pu": 1.71, "Se": -1.23}, "mean_basin_volumes_Å3": {"Ca": 13.7, "Pu": 20.9, "Se": 29.6}}, "structure": {"cell": {"a": 8.829, "c": 8.919}, "sites": [["Ca", "4a", 0, 0, 0], ["Pu", "8d", 0.3748, 0.25, 0.125], ["Se", "16e", 0.0746, 0.1773, 0.3055]], "relaxed_in": "r²SCAN", "starting_structure": "a calculated one from the Alexandria database"}, "ground_state": {"method": "r²SCAN", "program": "our DFT code", "energy_above_hull_meV_per_atom": 13, "magnetic_order": "ferromagnetic"}, "notes_on_the_results": {"notes": ["The remaining notes are on the crystal's structure and ground state.", "The ground state's moments on plutonium are the spins alone, without the orbital moments that spin–orbit coupling brings. The real moments on plutonium, and their order, may be quite different, or they may vanish."]}, "run_times": {"this_property": ["Our DFT code, r²SCAN single point with Bader charges (14 atoms, 192 k-points, spin-polarised): 79 s on 16 vCPUs (Intel Xeon)."]}}